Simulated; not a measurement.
{"formula": "AgCdInS3", "space_group": "Cm", "property": "piezoelectric response", "method": {"name": "r²SCAN+rVV10, from the Berry phases and stresses of strained cells, the Born charges and the vibrations at Γ, at 0 K, with the response to a field in r²SCAN", "program": "dft", "known_error": "In our tests of r²SCAN on three crystals like wurtzite, d₃₃ was 2 to 20% from the measured one, and a soft crystal's coefficients, or those whose electrons' and atoms' parts largely cancel, can be much further off."}, "notes": ["The coefficients are the independent ones of one domain, in Voigt's notation, with x along a and y in the plane of a and b. e is for a held strain, and d for a free crystal.", "The remaining notes are on the crystal's structure and ground state.", "r²SCAN+rVV10 puts Cu's and Ag's filled d levels too high, so such a compound's gap is typically 0.6 to 1.1 eV too narrow, and can close."], "values": {"largest_longitudinal_e_C_per_m2": 0.45, "largest_longitudinal_d_pC_per_N": 10.6, "largest_shear_d_pC_per_N": 19.5, "size_of_hydrostatic_d_pC_per_N": 0.3, "largest_longitudinal_g_mV_m_per_N": 120, "largest_thickness_coupling_k2_percent": 2.6, "largest_shear_thickness_coupling_k2_percent": 8.5, "largest_clamped_film_e31f_C_per_m2": 0.47, "largest_harvesting_figure_GPa": 2.6, "e_C_per_m2": {"e11": 0.42, "e12": -0.16, "e13": -0.24, "e15": -0.15, "e24": 0.24, "e26": -0.15, "e31": -0.09, "e32": 0.26, "e33": -0.19, "e35": -0.22}, "d_pC_per_N": {"d11": 10.1, "d12": -3.7, "d13": -6.7, "d15": -7.0, "d24": 10.4, "d26": -10.2, "d31": -1.7, "d32": 5.7, "d33": -4.0, "d35": -10.9}, "elastic_constants_GPa": {"C11": 92.4, "C12": 45.9, "C13": 52.9, "C22": 85.5, "C23": 52.2, "C33": 79.6, "C44": 17.3, "C55": 15.1, "C66": 9.2, "C15": -2.1, "C25": -5.4, "C35": 6.9, "C46": -5.6}}, "structure": {"cell": {"a": 13.647, "b": 4.076, "c": 5.87, "beta": 115.59}, "sites": [["Ag", "2a", 0, 0, 0], ["Cd", "2a", 0.3358, 0, 0.3373], ["In", "2a", 0.6627, 0, 0.6511], ["S", "2a", 0.167, 0, 0.9073], ["S", "2a", 0.5004, 0, 0.2547], ["S", "2a", 0.829, 0, 0.5848]], "relaxed_in": "r²SCAN+rVV10", "starting_structure": "a calculated one, made by putting other elements into a structure from the Materials Project or the Crystallography Open Database and relaxing it with the learned potential PET-OMat"}, "ground_state": {"method": "r²SCAN+rVV10", "program": "dft", "energy_above_hull_meV_per_atom": 20, "magnetic_order": "none"}, "notes_on_the_results": {"notes": ["The longitudinal e is largest in size along (x, y, z) = (−0.99, 0.00, 0.15), at −0.45 C/m². Of that, +0.65 comes from the electrons with the atoms held, and −1.10 from the atoms' shifts.", "A plate's most nearly longitudinal thickness vibration has a coupling k² of up to 2.6%, with the plate's normal along (x, y, z) = (−0.99, 0.00, 0.14). Along it, the static permittivity with the cell held is 9.2, and the stiffness against stretching is 93 GPa. A shear thickness vibration's k² is up to 8.5%, with the normal along (x, y, z) = (0.89, 0.00, 0.46). Its motion is along (x, y, z) = (−0.46, 0.00, 0.89), with an e of 0.39 C/m² in size and a stiffness at zero field of 20.3 GPa. The static permittivity along that normal is 9.3.", "In a film that its substrate holds in the plane, the transverse coefficient e₃₁,f, which is the charge on its faces for a stretch in the plane, is up to 0.47 C/m² in size, with the film's normal along (x, y, z) = (0.46, 0.00, 0.89). With that normal, e₃₁,f is +0.47 C/m² for a stretch along (x, y, z) = (0.89, 0.00, −0.46), against +0.38 for one across that. Of the +0.47, −0.72 comes from the electrons with the atoms held, and +1.19 from the atoms' shifts. The harvesting figure e₃₁,f²/ε is up to 2.6 GPa, with the normal along (x, y, z) = (0.45, 0.00, 0.89), where the film's relative permittivity is 9.6.", "In size, the largest longitudinal d is 10.6 pC/N, along (x, y, z) = (−0.99, 0.00, 0.13). The largest voltage coefficient g of a plate with electrodes on its faces, which is d over the free crystal's permittivity, both along its normal, is 120 mV m/N, along (x, y, z) = (−0.99, 0.00, 0.14). The largest shear coefficient of any cut is 19.5 pC/N in size, with the field along (x, y, z) = (0.89, 0.00, 0.45), and the shear in a plane that contains the field. The hydrostatic coefficient, which is the polarisation that an equal pressure on all sides gives, is 0.3 pC/N in size."]}, "run_times": {"this_property": ["r²SCAN+rVV10 finite-difference Γ-point phonons with their ground state (6 atoms, 243 k-points): 4.0 min on 4 vCPUs (Intel Xeon 6975P-C).", "r²SCAN DFPT permittivity and Born charges with their ground state (6 atoms, 243 k-points, further k-points of its own for the field's response): 4.7 min on 4 vCPUs (Intel Xeon Platinum 8488C).", "r²SCAN+rVV10 single point with Berry-phase polarisation, 9 runs (6 atoms, 968 k-points): 71 s to 5.6 min each on 4 vCPUs, summing to 26 min.", "Together these used 2.3 vCPU-hours."]}}